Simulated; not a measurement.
{"formula": "Sr2Pt5Si3", "space_group": "Ibam", "property": "orbital make-up of the electronic states", "method": {"name": "r²SCAN, with Löwdin's projections of the states", "program": "our DFT code", "known_error": "In our tests on 61 crystals, our DFT code and VASP agreed within 0.05 eV on a centre and 1 point on a share nine times in ten, but another choice of orbitals often changes a share by 10 to 60% of itself, and typically moves a centre by 0.1 eV, or by 0.3 for an early metal's d and 0.7 for a metal's p."}, "notes": ["Our DFT code projects the states on free atoms' orbitals, made orthogonal by Löwdin's method, and our own script averages over energy, so counts and shares are approximate.", "A shell's centre is the mean energy of the middle 80% of its filled states, over all its element's atoms, and its marks are the means around their 10% and 90% points. Its count includes its share of the bonds, so a formally empty shell has one too.", "Energies are from the Fermi level, and states are counted down to −12 eV, or −17 for Si 3p. A shell may have gaps between its marks, so its centre is a mean and needn't be a level. Weight in a distant band can pull a mark far out, and the centre too.", "Densities of states are of both spins, and are converged to about 5%, except beside narrow peaks and in dips. Those at the Fermi level are averaged over about 0.1 eV, so beside a steep edge they take in its tail.", "The rest of the states lies in shells that aren't named, such as most elements' outer s, or in no orbital, as between the atoms. Most metals' empty p shells aren't projected on, so their neighbours' counts and shares take in part of that weight.", "The empty d shell of Sr is projected on for the shares, and not for the counts.", "The d shell of Sr is wide enough to take in part of the neighbours' states, so its weight at the Fermi level can be too high.", "These states are calculated without spin–orbit coupling, which would split Pt 5d."], "structure": {"cell": {"a": 9.426, "b": 12.53, "c": 6.394}, "sites": [["Sr", "8j", 0.2435, 0.3664, 0], ["Pt", "4a", 0, 0, 0.25], ["Pt", "8g", 0, 0.2238, 0.25], ["Pt", "8j", 0.1205, 0.6111, 0], ["Si", "4b", 0.5, 0, 0.25], ["Si", "8j", 0.1256, 0.1173, 0]], "relaxed_in": "r²SCAN", "starting_structure": "a calculated one from the Alexandria database"}, "values": {"filled_shells": {"Pt 5d": {"electrons_per_atom": 9.1, "centre_eV": -3.82, "lower_mark_eV": -5.8, "upper_mark_eV": -1.8}, "Si 3p": {"electrons_per_atom": 2.9, "centre_eV": -4.21, "lower_mark_eV": -6.5, "upper_mark_eV": -0.7}}, "states_at_the_fermi_level_per_eV_per_atom": 0.36, "mean_states_per_eV_per_atom_in_ranges_from_the_fermi_level": {"−1.5 to 0 eV": 0.42, "−0.3 to 0 eV": 0.36, "0 to 0.3 eV": 0.43, "0 to 1.5 eV": 0.43}, "shares_at_the_fermi_level_percent": {"Pt 5d": 34, "Si 3p": 31, "Sr 4d": 16, "the rest": 19}, "states_at_the_fermi_level_per_eV_per_atom_of_its_element": {"Sr 4d": 0.29, "Pt 5d": 0.24, "Si 3p": 0.37}}, "ground_state": {"method": "r²SCAN", "program": "our DFT code", "energy_above_hull_meV_per_atom": 19, "magnetic_order": "none"}, "notes_on_the_results": {"notes": ["Within 1.5 eV of the Fermi level the density of states, per eV and atom and averaged over about 0.1 eV, is highest (0.62) at −1.45 eV. Within 1.5 eV of the Fermi level it is lowest (0.32) at −0.95 eV."]}, "run_times": {"this_property": ["Our DFT code, r²SCAN single point with density of states, 2 runs (20 atoms, 7×7×7 k-mesh, 13×13×13 k-mesh for the density of states): 88 s to 2.3 min each on 16 vCPUs (AMD EPYC).", "Of these, the runs added for the analysis of the shells (methods run: r²SCAN) used 37 vCPU-minutes.", "Of these, the runs added for the analysis of the Fermi level (methods run: r²SCAN) used 23 vCPU-minutes.", "A calculation may also rest on runs that weren't added for it."]}}